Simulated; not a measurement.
{"series": "dissociative adsorption, as the reaction changes (crystal: Si; face: (001)-2×1; cover of the other sites: none; a guest atom: with one Sn atom in the nearest like top site that isn't bonded to the site; at the two atoms of one dimer (bare Si and bare Si))", "what_changes": "the reaction", "about": "These values are gathered from the members' own records, and the series may have further members that aren't given here. A pair of members is compared in the methods that have both. The methods disagree on it if two put it in opposite orders, each by more than any stated margin, and it's otherwise too close to tell if one is within that margin. Signs are counted likewise. A percentage is null where the mean size is within the margin. Agreement between methods doesn't show that they're right.", "quantities": [{"quantity": "the barrier from the lowest earlier minimum on the surface to the saddle, in eV", "methods_and_checks": ["Plane-wave PAW DFT on slabs in the DFT code, with no zero-point terms. A learned potential proposed the structures, r²SCAN+rVV10 converged them, and any other method is a single point on those. This sort of step missed our check against measurements. Against 3 measured activation energies of hydrides' and HCl's sticking on Si(001) and Ge(001), with zero-point terms added and the lowest of our mechanisms for each, r²SCAN+rVV10 was off by 0.33 eV on average (98% of their mean size), and too low in each. On the same structures the error was 0.26 eV (77%) in HSE06-D3(BJ), 0.21 eV (62%) in rev-vdW-DF2, 0.19 eV (57%) in RPBE. An apparent activation energy of sticking is only a rough measure of the saddle's energy from the gas. RPBE has no dispersion term, so can put a state that dispersion binds, as it does a large adsorbed molecule, far too high. The methods' agreement is therefore also counted without it."], "members": [{"member": "AsH₃(g) → AsH₂* + H*", "note": "Its own record lists a doubt.", "r²SCAN+rVV10": 0.62, "HSE06-D3(BJ)": 0.68, "rev-vdW-DF2": 0.6, "RPBE": 0.59}, {"member": "BH₃(g) → BH₂* + H*", "note": "Its own record lists a doubt. In its lowest product a fragment is also bonded to a further atom of the surface, and other members may have missed such a form.", "r²SCAN+rVV10": 0.09, "HSE06-D3(BJ)": 0.1, "rev-vdW-DF2": 0.09, "RPBE": 0.1}, {"member": "GeH₄(g) → GeH₃* + H*", "r²SCAN+rVV10": 0.34, "HSE06-D3(BJ)": 0.35, "rev-vdW-DF2": 0.36, "RPBE": 0.36}, {"member": "PH₃(g) → PH₂* + H*", "note": "Its own record lists a doubt.", "r²SCAN+rVV10": 0.89, "HSE06-D3(BJ)": 0.95, "rev-vdW-DF2": 0.85, "RPBE": 0.83}, {"member": "SiH₂Cl₂(g) → SiHCl₂* + H*", "note": "Its own record lists a doubt.", "r²SCAN+rVV10": 0.31, "HSE06-D3(BJ)": 0.31, "rev-vdW-DF2": 0.37, "RPBE": 0.23}, {"member": "SiH₃CH₃(g) → SiH₂CH₃* + H*", "r²SCAN+rVV10": 0.39, "HSE06-D3(BJ)": 0.39, "rev-vdW-DF2": 0.44, "RPBE": 0.39}, {"member": "SiH₄(g) → SiH₃* + H*", "r²SCAN+rVV10": 0.24, "HSE06-D3(BJ)": 0.27, "rev-vdW-DF2": 0.31, "RPBE": 0.29}, {"member": "Si₂H₆(g) → Si₂H₅* + H*", "note": "Its own record lists a doubt.", "r²SCAN+rVV10": 0.22, "HSE06-D3(BJ)": 0.26, "rev-vdW-DF2": 0.3, "RPBE": 0.23}], "agreement": {"margin": 0.03, "all methods but RPBE": {"on_each_member's_sign": {"agree": 8, "disagree": 0}, "on_each_pair's_order": {"agree": 26, "disagree": 0, "too_close_to_tell": 2}}, "all methods": {"on_each_member's_sign": {"agree": 8, "disagree": 0}, "on_each_pair's_order": {"agree": 23, "disagree": 1, "too_close_to_tell": 4}}, "HSE06-D3(BJ) against r²SCAN+rVV10": {"on_each_member's_sign": {"agree": 8, "disagree": 0}, "on_each_pair's_order": {"agree": 26, "disagree": 0, "too_close_to_tell": 2}, "mean_difference": 0.0262, "mean_absolute_difference_as_percent_of_the_mean_size": 6.8, "mean_absolute_difference_in_changes_between_members_as_percent_of_their_mean_size": 10.3}, "rev-vdW-DF2 against r²SCAN+rVV10": {"on_each_member's_sign": {"agree": 8, "disagree": 0}, "on_each_pair's_order": {"agree": 26, "disagree": 0, "too_close_to_tell": 2}, "mean_difference": 0.0275, "mean_absolute_difference_as_percent_of_the_mean_size": 11.0, "mean_absolute_difference_in_changes_between_members_as_percent_of_their_mean_size": 18.6}, "RPBE against r²SCAN+rVV10": {"on_each_member's_sign": {"agree": 8, "disagree": 0}, "on_each_pair's_order": {"agree": 23, "disagree": 1, "too_close_to_tell": 4}, "mean_difference": -0.01, "mean_absolute_difference_as_percent_of_the_mean_size": 8.4, "mean_absolute_difference_in_changes_between_members_as_percent_of_their_mean_size": 17.8}}}, {"quantity": "the largest rise on the whole way from the reactants to the products, any desorption included, in eV", "methods_and_checks": ["Plane-wave PAW DFT on slabs in the DFT code, with no zero-point terms. A learned potential proposed the structures, r²SCAN+rVV10 converged them, and any other method is a single point on those. This sort of step missed our check against measurements. Against 3 measured activation energies of hydrides' and HCl's sticking on Si(001) and Ge(001), with zero-point terms added and the lowest of our mechanisms for each, r²SCAN+rVV10 was off by 0.33 eV on average (98% of their mean size), and too low in each. On the same structures the error was 0.26 eV (77%) in HSE06-D3(BJ), 0.21 eV (62%) in rev-vdW-DF2, 0.19 eV (57%) in RPBE. An apparent activation energy of sticking is only a rough measure of the saddle's energy from the gas. RPBE has no dispersion term, so can put a state that dispersion binds, as it does a large adsorbed molecule, far too high. The methods' agreement is therefore also counted without it."], "members": [{"member": "AsH₃(g) → AsH₂* + H*", "note": "Its own record lists a doubt.", "r²SCAN+rVV10": 0.62, "HSE06-D3(BJ)": 0.68, "rev-vdW-DF2": 0.6, "RPBE": 0.59}, {"member": "BH₃(g) → BH₂* + H*", "note": "Its own record lists a doubt. In its lowest product a fragment is also bonded to a further atom of the surface, and other members may have missed such a form.", "r²SCAN+rVV10": 0.09, "HSE06-D3(BJ)": 0.1, "rev-vdW-DF2": 0.09, "RPBE": 0.1}, {"member": "GeH₄(g) → GeH₃* + H*", "r²SCAN+rVV10": 0.34, "HSE06-D3(BJ)": 0.35, "rev-vdW-DF2": 0.36, "RPBE": 0.36}, {"member": "PH₃(g) → PH₂* + H*", "note": "Its own record lists a doubt.", "r²SCAN+rVV10": 0.89, "HSE06-D3(BJ)": 0.95, "rev-vdW-DF2": 0.85, "RPBE": 0.83}, {"member": "SiH₂Cl₂(g) → SiHCl₂* + H*", "note": "Its own record lists a doubt.", "r²SCAN+rVV10": 0.31, "HSE06-D3(BJ)": 0.31, "rev-vdW-DF2": 0.37, "RPBE": 0.4}, {"member": "SiH₃CH₃(g) → SiH₂CH₃* + H*", "r²SCAN+rVV10": 0.39, "HSE06-D3(BJ)": 0.39, "rev-vdW-DF2": 0.44, "RPBE": 0.39}, {"member": "SiH₄(g) → SiH₃* + H*", "r²SCAN+rVV10": 0.24, "HSE06-D3(BJ)": 0.27, "rev-vdW-DF2": 0.31, "RPBE": 0.35}, {"member": "Si₂H₆(g) → Si₂H₅* + H*", "note": "Its own record lists a doubt.", "r²SCAN+rVV10": 0.22, "HSE06-D3(BJ)": 0.26, "rev-vdW-DF2": 0.3, "RPBE": 0.36}], "agreement": {"margin": 0.03, "all methods but RPBE": {"on_each_member's_sign": {"agree": 8, "disagree": 0}, "on_each_pair's_order": {"agree": 26, "disagree": 0, "too_close_to_tell": 2}}, "all methods": {"on_each_member's_sign": {"agree": 8, "disagree": 0}, "on_each_pair's_order": {"agree": 21, "disagree": 1, "too_close_to_tell": 6}}, "HSE06-D3(BJ) against r²SCAN+rVV10": {"on_each_member's_sign": {"agree": 8, "disagree": 0}, "on_each_pair's_order": {"agree": 26, "disagree": 0, "too_close_to_tell": 2}, "mean_difference": 0.0262, "mean_absolute_difference_as_percent_of_the_mean_size": 6.8, "mean_absolute_difference_in_changes_between_members_as_percent_of_their_mean_size": 10.3}, "rev-vdW-DF2 against r²SCAN+rVV10": {"on_each_member's_sign": {"agree": 8, "disagree": 0}, "on_each_pair's_order": {"agree": 26, "disagree": 0, "too_close_to_tell": 2}, "mean_difference": 0.0275, "mean_absolute_difference_as_percent_of_the_mean_size": 11.0, "mean_absolute_difference_in_changes_between_members_as_percent_of_their_mean_size": 18.6}, "RPBE against r²SCAN+rVV10": {"on_each_member's_sign": {"agree": 8, "disagree": 0}, "on_each_pair's_order": {"agree": 21, "disagree": 0, "too_close_to_tell": 7}, "mean_difference": 0.035, "mean_absolute_difference_as_percent_of_the_mean_size": 14.8, "mean_absolute_difference_in_changes_between_members_as_percent_of_their_mean_size": 29.5}}}, {"quantity": "the saddle's energy from the gas, in eV", "methods_and_checks": ["Plane-wave PAW DFT on slabs in the DFT code, with no zero-point terms. A learned potential proposed the structures, r²SCAN+rVV10 converged them, and any other method is a single point on those. This sort of step missed our check against measurements. Against 3 measured activation energies of hydrides' and HCl's sticking on Si(001) and Ge(001), with zero-point terms added and the lowest of our mechanisms for each, r²SCAN+rVV10 was off by 0.33 eV on average (98% of their mean size), and too low in each. On the same structures the error was 0.26 eV (77%) in HSE06-D3(BJ), 0.21 eV (62%) in rev-vdW-DF2, 0.19 eV (57%) in RPBE. An apparent activation energy of sticking is only a rough measure of the saddle's energy from the gas. RPBE has no dispersion term, so can put a state that dispersion binds, as it does a large adsorbed molecule, far too high. The methods' agreement is therefore also counted without it."], "members": [{"member": "AsH₃(g) → AsH₂* + H*", "note": "Its own record lists a doubt.", "r²SCAN+rVV10": -0.38, "HSE06-D3(BJ)": -0.51, "rev-vdW-DF2": -0.24, "RPBE": 0.18}, {"member": "BH₃(g) → BH₂* + H*", "note": "Its own record lists a doubt. In its lowest product a fragment is also bonded to a further atom of the surface, and other members may have missed such a form.", "r²SCAN+rVV10": -2.07, "HSE06-D3(BJ)": -2.02, "rev-vdW-DF2": -1.85, "RPBE": -1.51}, {"member": "GeH₄(g) → GeH₃* + H*", "r²SCAN+rVV10": -0.07, "HSE06-D3(BJ)": -0.16, "rev-vdW-DF2": 0.0, "RPBE": 0.38}, {"member": "PH₃(g) → PH₂* + H*", "note": "Its own record lists a doubt.", "r²SCAN+rVV10": -0.53, "HSE06-D3(BJ)": -0.59, "rev-vdW-DF2": -0.39, "RPBE": 0.03}, {"member": "SiH₂Cl₂(g) → SiHCl₂* + H*", "note": "Its own record lists a doubt.", "r²SCAN+rVV10": -0.22, "HSE06-D3(BJ)": -0.37, "rev-vdW-DF2": -0.15, "RPBE": 0.4}, {"member": "SiH₃CH₃(g) → SiH₂CH₃* + H*", "r²SCAN+rVV10": -0.27, "HSE06-D3(BJ)": -0.36, "rev-vdW-DF2": -0.14, "RPBE": 0.34}, {"member": "SiH₄(g) → SiH₃* + H*", "r²SCAN+rVV10": -0.13, "HSE06-D3(BJ)": -0.2, "rev-vdW-DF2": -0.01, "RPBE": 0.35}, {"member": "Si₂H₆(g) → Si₂H₅* + H*", "note": "Its own record lists a doubt.", "r²SCAN+rVV10": -0.41, "HSE06-D3(BJ)": -0.57, "rev-vdW-DF2": -0.3, "RPBE": 0.36}], "agreement": {"margin": 0.03, "all methods but RPBE": {"on_each_member's_sign": {"agree": 6, "disagree": 0, "too_close_to_tell": 2}, "on_each_pair's_order": {"agree": 24, "disagree": 0, "too_close_to_tell": 4}}, "all methods": {"on_each_member's_sign": {"agree": 1, "disagree": 6, "too_close_to_tell": 1}, "on_each_pair's_order": {"agree": 18, "disagree": 2, "too_close_to_tell": 8}}, "HSE06-D3(BJ) against r²SCAN+rVV10": {"on_each_member's_sign": {"agree": 8, "disagree": 0}, "on_each_pair's_order": {"agree": 25, "disagree": 0, "too_close_to_tell": 3}, "mean_difference": -0.0875, "mean_absolute_difference_as_percent_of_the_mean_size": 19.6, "mean_absolute_difference_in_changes_between_members_as_percent_of_their_mean_size": 12.6}, "rev-vdW-DF2 against r²SCAN+rVV10": {"on_each_member's_sign": {"agree": 6, "disagree": 0, "too_close_to_tell": 2}, "on_each_pair's_order": {"agree": 25, "disagree": 0, "too_close_to_tell": 3}, "mean_difference": 0.125, "mean_absolute_difference_as_percent_of_the_mean_size": 24.5, "mean_absolute_difference_in_changes_between_members_as_percent_of_their_mean_size": 9.0}, "RPBE against r²SCAN+rVV10": {"on_each_member's_sign": {"agree": 1, "disagree": 6, "too_close_to_tell": 1}, "on_each_pair's_order": {"agree": 20, "disagree": 1, "too_close_to_tell": 7}, "mean_difference": 0.576, "mean_absolute_difference_as_percent_of_the_mean_size": 113.0, "mean_absolute_difference_in_changes_between_members_as_percent_of_their_mean_size": 18.5}}}, {"quantity": "the adsorption energy, in eV", "methods_and_checks": ["Plane-wave PAW DFT on slabs in the DFT code, with no zero-point terms. A learned potential proposed the structures, r²SCAN+rVV10 converged them, and any other method is a single point on those. This sort of step missed our check against measurements. Against 3 measured activation energies of hydrides' and HCl's sticking on Si(001) and Ge(001), with zero-point terms added and the lowest of our mechanisms for each, r²SCAN+rVV10 was off by 0.33 eV on average (98% of their mean size), and too low in each. On the same structures the error was 0.26 eV (77%) in HSE06-D3(BJ), 0.21 eV (62%) in rev-vdW-DF2, 0.19 eV (57%) in RPBE. An apparent activation energy of sticking is only a rough measure of the saddle's energy from the gas. RPBE has no dispersion term, so can put a state that dispersion binds, as it does a large adsorbed molecule, far too high. The methods' agreement is therefore also counted without it."], "members": [{"member": "AsH₃(g) → AsH₂* + H*", "note": "Its own record lists a doubt.", "r²SCAN+rVV10": -1.0, "HSE06-D3(BJ)": -1.19, "rev-vdW-DF2": -0.84, "RPBE": -0.41}, {"member": "BH₃(g) → BH₂* + H*", "note": "Its own record lists a doubt. In its lowest product a fragment is also bonded to a further atom of the surface, and other members may have missed such a form.", "r²SCAN+rVV10": -2.16, "HSE06-D3(BJ)": -2.13, "rev-vdW-DF2": -1.94, "RPBE": -1.61}, {"member": "GeH₄(g) → GeH₃* + H*", "r²SCAN+rVV10": -0.41, "HSE06-D3(BJ)": -0.51, "rev-vdW-DF2": -0.36, "RPBE": 0.02}, {"member": "PH₃(g) → PH₂* + H*", "note": "Its own record lists a doubt.", "r²SCAN+rVV10": -1.43, "HSE06-D3(BJ)": -1.54, "rev-vdW-DF2": -1.24, "RPBE": -0.8}, {"member": "SiH₂Cl₂(g) → SiHCl₂* + H*", "note": "Its own record lists a doubt.", "r²SCAN+rVV10": -0.53, "HSE06-D3(BJ)": -0.68, "rev-vdW-DF2": -0.51, "RPBE": 0.17}, {"member": "SiH₃CH₃(g) → SiH₂CH₃* + H*", "r²SCAN+rVV10": -0.66, "HSE06-D3(BJ)": -0.75, "rev-vdW-DF2": -0.58, "RPBE": -0.05}, {"member": "SiH₄(g) → SiH₃* + H*", "r²SCAN+rVV10": -0.37, "HSE06-D3(BJ)": -0.48, "rev-vdW-DF2": -0.32, "RPBE": 0.06}, {"member": "Si₂H₆(g) → Si₂H₅* + H*", "note": "Its own record lists a doubt.", "r²SCAN+rVV10": -0.63, "HSE06-D3(BJ)": -0.83, "rev-vdW-DF2": -0.6, "RPBE": 0.14}], "agreement": {"margin": 0.03, "all methods but RPBE": {"on_each_member's_sign": {"agree": 8, "disagree": 0}, "on_each_pair's_order": {"agree": 26, "disagree": 0, "too_close_to_tell": 2}}, "all methods": {"on_each_member's_sign": {"agree": 4, "disagree": 3, "too_close_to_tell": 1}, "on_each_pair's_order": {"agree": 21, "disagree": 5, "too_close_to_tell": 2}}, "HSE06-D3(BJ) against r²SCAN+rVV10": {"on_each_member's_sign": {"agree": 8, "disagree": 0}, "on_each_pair's_order": {"agree": 26, "disagree": 0, "too_close_to_tell": 2}, "mean_difference": -0.115, "mean_absolute_difference_as_percent_of_the_mean_size": 13.6, "mean_absolute_difference_in_changes_between_members_as_percent_of_their_mean_size": 11.9}, "rev-vdW-DF2 against r²SCAN+rVV10": {"on_each_member's_sign": {"agree": 8, "disagree": 0}, "on_each_pair's_order": {"agree": 27, "disagree": 0, "too_close_to_tell": 1}, "mean_difference": 0.1, "mean_absolute_difference_as_percent_of_the_mean_size": 11.1, "mean_absolute_difference_in_changes_between_members_as_percent_of_their_mean_size": 13.4}, "RPBE against r²SCAN+rVV10": {"on_each_member's_sign": {"agree": 4, "disagree": 3, "too_close_to_tell": 1}, "on_each_pair's_order": {"agree": 22, "disagree": 4, "too_close_to_tell": 2}, "mean_difference": 0.589, "mean_absolute_difference_as_percent_of_the_mean_size": 65.5, "mean_absolute_difference_in_changes_between_members_as_percent_of_their_mean_size": 20.9}}}, {"quantity": "the reaction energy, in eV", "methods_and_checks": ["Plane-wave PAW DFT on slabs in the DFT code, with no zero-point terms. A learned potential proposed the structures, r²SCAN+rVV10 converged them, and any other method is a single point on those. This sort of step missed our check against measurements. Against 3 measured activation energies of hydrides' and HCl's sticking on Si(001) and Ge(001), with zero-point terms added and the lowest of our mechanisms for each, r²SCAN+rVV10 was off by 0.33 eV on average (98% of their mean size), and too low in each. On the same structures the error was 0.26 eV (77%) in HSE06-D3(BJ), 0.21 eV (62%) in rev-vdW-DF2, 0.19 eV (57%) in RPBE. An apparent activation energy of sticking is only a rough measure of the saddle's energy from the gas. RPBE has no dispersion term, so can put a state that dispersion binds, as it does a large adsorbed molecule, far too high. The methods' agreement is therefore also counted without it."], "members": [{"member": "AsH₃(g) → AsH₂* + H*", "note": "Its own record lists a doubt.", "r²SCAN+rVV10": -2.46, "HSE06-D3(BJ)": -2.55, "rev-vdW-DF2": -2.23, "RPBE": -1.8}, {"member": "BH₃(g) → BH₂* + H*", "note": "Its own record lists a doubt. In its lowest product a fragment is also bonded to a further atom of the surface, and other members may have missed such a form.", "r²SCAN+rVV10": -2.4, "HSE06-D3(BJ)": -2.29, "rev-vdW-DF2": -2.18, "RPBE": -1.78}, {"member": "GeH₄(g) → GeH₃* + H*", "r²SCAN+rVV10": -2.34, "HSE06-D3(BJ)": -2.41, "rev-vdW-DF2": -2.12, "RPBE": -1.74}, {"member": "PH₃(g) → PH₂* + H*", "note": "Its own record lists a doubt.", "r²SCAN+rVV10": -2.33, "HSE06-D3(BJ)": -2.38, "rev-vdW-DF2": -2.09, "RPBE": -1.68}, {"member": "SiH₂Cl₂(g) → SiHCl₂* + H*", "note": "Its own record lists a doubt. In RPBE another of its products lies lower.", "r²SCAN+rVV10": -2.43, "HSE06-D3(BJ)": -2.58, "rev-vdW-DF2": -2.24, "RPBE": -1.54}, {"member": "SiH₃CH₃(g) → SiH₂CH₃* + H*", "r²SCAN+rVV10": -2.28, "HSE06-D3(BJ)": -2.37, "rev-vdW-DF2": -2.07, "RPBE": -1.6}, {"member": "SiH₄(g) → SiH₃* + H*", "r²SCAN+rVV10": -2.21, "HSE06-D3(BJ)": -2.28, "rev-vdW-DF2": -1.99, "RPBE": -1.63}, {"member": "Si₂H₆(g) → Si₂H₅* + H*", "note": "Its own record lists a doubt.", "r²SCAN+rVV10": -2.57, "HSE06-D3(BJ)": -2.69, "rev-vdW-DF2": -2.32, "RPBE": -1.64}], "agreement": {"margin": 0.03, "all methods but RPBE": {"on_each_member's_sign": {"agree": 8, "disagree": 0}, "on_each_pair's_order": {"agree": 20, "disagree": 3, "too_close_to_tell": 5}}, "all methods": {"on_each_member's_sign": {"agree": 8, "disagree": 0}, "on_each_pair's_order": {"agree": 9, "disagree": 12, "too_close_to_tell": 7}}, "HSE06-D3(BJ) against r²SCAN+rVV10": {"on_each_member's_sign": {"agree": 8, "disagree": 0}, "on_each_pair's_order": {"agree": 20, "disagree": 3, "too_close_to_tell": 5}, "mean_difference": -0.0663, "mean_absolute_difference_as_percent_of_the_mean_size": 3.9, "mean_absolute_difference_in_changes_between_members_as_percent_of_their_mean_size": 59.5}, "rev-vdW-DF2 against r²SCAN+rVV10": {"on_each_member's_sign": {"agree": 8, "disagree": 0}, "on_each_pair's_order": {"agree": 24, "disagree": 0, "too_close_to_tell": 4}, "mean_difference": 0.222, "mean_absolute_difference_as_percent_of_the_mean_size": 9.4, "mean_absolute_difference_in_changes_between_members_as_percent_of_their_mean_size": 15.9}, "RPBE against r²SCAN+rVV10": {"on_each_member's_sign": {"agree": 8, "disagree": 0}, "on_each_pair's_order": {"agree": 14, "disagree": 8, "too_close_to_tell": 6}, "mean_difference": 0.701, "mean_absolute_difference_as_percent_of_the_mean_size": 29.5, "mean_absolute_difference_in_changes_between_members_as_percent_of_their_mean_size": 108.2}}}]}